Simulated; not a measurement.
{"formula": "Rb2Pd3Se4", "space_group": "Fddd", "property": "point defect", "of": {"defect": "interstitial H"}, "method": {"name": "HSE06 supercell at one k-point, with the atoms held where r²SCAN+rVV10 left them after a search in PBEsol, and corrected for its size", "program": "VASP 6.6.1, with our DFT code for the band gap and the permittivities, and pydefect 0.10.1 for the correction"}, "notes": ["Charges from +1 to −1 were calculated, in a supercell of 54 atoms whose images lie 11.0 Å apart. There, at one mean-value k-point, away from Γ, VASP relaxed ten defect structures with PBEsol, and then, with r²SCAN+rVV10, the best at each charge that the defect held. A relaxation stops, often at its first step in the second functional, once it is predicted to gain under 4 meV more in the first or 8 meV in the second, and that gain is counted. One that runs out of steps may have up to 50 meV left. The size correction (after Kumagai and Oba) uses a static permittivity of 8.7 to 10.7 by axis.", "Only its likeliest places were calculated, so a lower one may have been missed. Only the nearest neighbours are listed, so longer bonds may be left out."], "caution": "The crystal's structure or ground state is in some doubt; see the notes after the results.", "values": {"host_band_gap_eV": 1.63, "stable_charges": [1, 0], "transition_levels": [{"charges": "+1/0", "above_valence_band_eV": 1.08, "below_conduction_band_eV": 0.55}]}, "structure": {"origin_choice": 2, "cell": {"a": 6.36, "b": 11.051, "c": 26.861}, "sites": [["Rb", "16g", 0.125, 0.125, 0.5502], ["Pd", "8a", 0.125, 0.125, 0.125], ["Pd", "16g", 0.125, 0.125, 0.3746], ["Se", "32h", 0.1217, 0.2914, 0.0637]], "relaxed_in": "r²SCAN+rVV10", "starting_structure": "a calculated one from the Materials Project"}, "ground_state": {"method": "r²SCAN+rVV10", "program": "our DFT code", "energy_above_hull_meV_per_atom": 0, "magnetic_order": "none"}, "notes_on_the_results": {"notes": ["VASP then ran HSE06 on three of the defect's structures and on the perfect cell, with the atoms held. Those are the states that were stable in r²SCAN or might become so, and the hybrid hasn't tested any other charge. The valence-band top is the perfect cell's highest level, moved by r²SCAN's step from its k-point to the true top, and the gap of 1.6 eV is HSE06's by our DFT code.", "As the Fermi level rises through the gap, the defect's charge goes from +1 to 0. (+1/0) lies 1.08 eV above the valence-band top and 0.55 eV below the conduction-band bottom. No negative state was found to be stable in the gap (though the crossing (0/−1) lies only 0.07 eV inside the conduction band).", "Counting from the valence-band top, the study from r²SCAN+rVV10's energies, in the same gap, has (+1/0) at 0.90 eV.", "At a charge of +1, it has 2 Pd at 1.71 Å. At a charge of 0, with one unpaired electron and 33% of the atoms' spin on one Pd, it has 2 Pd at 1.69 Å.", "The remaining notes are on the crystal's structure and ground state.", "At its size, the gap in r²SCAN+rVV10 is typically 20 to 40% too narrow, by our tests, and can be under half the real one."], "on_the_method": {"known_error": "This sort of defect wasn't checked systematically, but donors' levels deeper than 0.1 eV were 0.3 eV from measured ones on average, and anion vacancies' 0.5 eV."}}, "run_times": {"this_property": ["Our DFT code, r²SCAN single point, 2 runs (18 atoms): 17 s (20 k-points) and 32 s (96 k-points) on 4 vCPUs (AMD EPYC).", "Our DFT code, r²SCAN single point with band energies, 3 runs (18 atoms, 20 k-points): from 12 s (bands at 34 k-points) to 15 s (bands at 43 k-points) on 16 vCPUs (AMD EPYC), summing to 40 s.", "Our DFT code, HSE06 single point with band energies (18 atoms, 50 k-points, bands at 4 k-points): 5.9 min on 32 vCPUs (AMD EPYC).", "Our DFT code, r²SCAN single point with band energies (18 atoms, 75 k-points, bands at 4 k-points): 14 s on 4 vCPUs (AMD EPYC).", "Our DFT code, r²SCAN DFPT Γ-point phonons, permittivity and Born charges with their ground state (18 atoms, 75 k-points, further k-points of its own for the field's response): 2.0 min on 16 vCPUs (AMD EPYC).", "pydefect, finite-size charge corrections, 15 runs: 1 to 3 s each on 4 vCPUs (AMD EPYC), summing to 30 s.", "Its runs, timed or not, include those on the perfect crystal, and the semilocal search for the defect's structures."]}}